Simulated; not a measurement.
{"formula": "NiPt2In4", "space_group": "R-3m", "property": "Bader charges", "method": {"name": "r²SCAN, with Bader's analysis of the density", "program": "our DFT code", "known_error": "In our tests on over 100 crystals, our DFT code's and VASP's mean charges of an element differed by 0.01 e in the median, and by about 0.3 e at most, in perchlorates, where our DFT code's match a calculation with all the electrons."}, "notes": ["Sites are numbered by element in the order of the structure's list, and are given only where an element's atoms differ by 0.05 e or more.", "A Bader charge is not an oxidation state: in a salt it's usually smaller, and in an alloy it also counts how the atoms share the space.", "Our own script averages the atoms' charges, and gives any maximum of the density on a bond between two like atoms of a non-metal or metalloid to those atoms.", "Electrons between the atoms, as in an electride, count as an atom's unless the density has a maximum there.", "The values leave out spin–orbit coupling."], "structure": {"cell": {"a": 4.245, "c": 27.33}, "sites": [["Ni", "3a", 0, 0, 0], ["Pt", "6c", 0, 0, 0.0931], ["In", "6c", 0, 0, 0.1989], ["In", "6c", 0, 0, 0.3764]], "relaxed_in": "r²SCAN", "starting_structure": "a calculated one from the Alexandria database"}, "values": {"mean_charges_e": {"Ni": -0.24, "Pt": -1.18, "In": 0.65}, "charges_of_unlike_sites_e": {"In1": 0.69, "In2": 0.61}, "mean_basin_volumes_Å3": {"Ni": 14.9, "Pt": 24.7, "In": 19.5}}, "ground_state": {"method": "r²SCAN", "program": "our DFT code", "energy_above_hull_meV_per_atom": 118, "magnetic_order": "none"}, "run_times": {"this_property": ["Our DFT code, r²SCAN single point with Bader charges (7 atoms, 722 k-points): 60 s on 4 vCPUs (Intel Xeon)."]}}